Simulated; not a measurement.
{"subject": "Diffusion of one Zn adatom on bare α-Al₂O₃(0001)", "series": ["Adatoms on bare α-Al₂O₃(0001), in which the adatom changes", "Zn adatoms on bare faces of compounds and semiconductors, in which the substrate changes"], "substrate": "The cell has Al₅₆O₈₄ and one adatom, in 12.58 × 12.58 Å at 120°, and is 22.3 Å high. The slab was cut from the bulk crystal, with 4 Al–O₃–Al layers, of which the lowest is held. Its back is bare. Its lattice constants are r²SCAN+rVV10's. The clean slab was relaxed in each semilocal method, also from one random shake, which found nothing lower by over 0.02 eV.", "method": {"r²SCAN+rVV10": "Plane-wave PAW in the DFT code, with a cutoff of 570 eV (the middle of a smooth one), 2 × 2 k-points centred on Γ, Gaussian smearing of 0.01 eV extrapolated to zero, and a dipole correction. Spin is collinear, with a free moment. Each site and saddle is converged to 0.03 eV/Å on DFT's own forces, and each saddle's DFT curvature along its path is negative or nearly zero, unless a doubt says otherwise. Forces had an SCF tolerance of 1e-6 eV an atom, which is looser than the default. Each energy had the default, and the program's search for lower electronic states.", "rev-vdW-DF2": "Converged in the same way in the same cell, with a cutoff of 510 eV. r²SCAN+rVV10's points didn't give its barriers, so it had a search of its own, from those paths.", "PBEsol": "Converged in the same way in the same cell, with a cutoff of 510 eV. r²SCAN+rVV10's points didn't give its barriers, so it had a search of its own, from those paths.", "HSE06+D3(BJ)": "Single points on r²SCAN+rVV10's structures, at 510 eV, with the search for lower electronic states. D3 has its published weights, under which its coefficients can jump along a path, so the barriers are HSE06's without it. Only each route's highest saddle was repeated.", "search": "The learned potential PET-MAD-S v1.6.0, corrected to this case's 99 r²SCAN+rVV10 points, proposed the structures. From 11 unlike places it found 4 sites and traced 4 paths between sites. Exchange with the surface's atoms isn't covered. Every energy here is DFT's, but which sites a saddle joins, and the stability of each point in other directions, rest on that corrected potential. Routes that stop at a minimum beneath the surface weren't sought.", "left_out": "The energies have no zero-point or thermal part, and no spin–orbit coupling. The cell is neutral, and the surface has no defects but those named."}, "known_errors": ["Against 87 measured barriers on flat faces, mostly of metals, r²SCAN+rVV10's median error is 26% (0.08 eV), more often too high than too low, which misses our mark of 20%. Between cases that share an adatom or a substrate and differ by over 0.1 eV, it has the right order in 169 of 186 pairs, with a mean error of 47% of the mean difference. The measurements have errors too, and those of different laboratories sometimes differ severalfold. Only 9 of them aren't on metals (Ge(001), Si(001), TiO2(110), graphene), and there the median error is 31% (0.09 eV), or 26% in PBEsol.", "Against 26 measured adsorption energies of metal atoms, nearly all on metals, r²SCAN+rVV10's median error is 26% (0.53 eV; always guessing the measured median gives 15%), and it binds too strongly in 21. That misses our mark of 10%.", "A harder search from other starts, begun on another potential, was made for 19 random cases of this sort (4 slower ones, on the less symmetric faces above all, had not ended, and may do worse). It changed 1 of 18 barriers by over 0.03 eV (+0.12 eV), and 3 more had a value in only one of the searches. Rearranged structures are only met by chance, and it met one over 0.1 eV below the usual search's lowest in 4 of those cases. In one its lowest site was 0.1 eV (3%) lower.", "Thicker or wider slabs of this sort weren't tried with an adatom."], "meanings": "An adsorption energy is from the clean slab and the free atom, and is negative where the atom binds. A barrier for hopping is the highest saddle on the lowest route that was found from the adatom's lowest site to a copy of it, less that site's energy. A structure counts as rearranged, and not as a site, if an atom of the slab has left its place, or if the adatom lies over 2 Å below where it would touch the slab from above (by covalent radii).", "energies_eV": {"barrier for hopping, in the easiest direction": {"r²SCAN+rVV10": 0.091, "rev-vdW-DF2": 0.119, "PBEsol": 0.182}, "adsorption energy": {"r²SCAN+rVV10": -0.383, "rev-vdW-DF2": -0.314, "PBEsol": -0.315}}, "not_found": ["The barrier for hopping in the easiest direction isn't given in HSE06, as another structure is lower in it than the leading method's site.", "The adsorption energy isn't given in HSE06+D3(BJ), as another structure is lower in it than the leading method's site."], "agreement_between_methods": ["The barrier for hopping spans 0.091 eV among these 3 methods, or 70% of their mean size.", "The adsorption energy spans 0.069 eV among these 3 methods, or 20% of their mean size.", "They agree on the sign of each energy that more than one of them gives."], "rates_per_second": {"about": "At 25, 100, 250 and 400 °C, for crossing one copy of that saddle from the site that its barrier counts from, by transition-state theory with no tunnelling or recrossing. Every method takes r²SCAN+rVV10's prefactors, which treat the adatom alone, on a held slab, as a quantum harmonic oscillator. The prefactors haven't been checked against measurements, and an error of 0.1 eV in a barrier changes a rate 49-fold at 25 °C and 5.6-fold at 400 °C.", "hopping, in the easiest direction": {"prefactor": "3.3e12, 3.3e12, 3.3e12, 3.3e12 (from vibrations of 0.9, 1.3 and 2.9 THz at the site, and 0.6 and 1.7 THz across the saddle)", "note": "The barrier is under 3 kT from 100 °C in r²SCAN+rVV10, and from 250 °C in rev-vdW-DF2. The motion is then no longer by separate hops, and the rate is only a scale.", "r²SCAN+rVV10": "9.5e10, 1.9e11, 4.3e11, 6.8e11", "rev-vdW-DF2": "3.2e10, 8.1e10, 2.3e11, 4.2e11", "PBEsol": "2.7e9, 1.1e10, 5.7e10, 1.4e11", "fastest_over_slowest": "35, 17, 7.5, 4.8"}}, "routes_in_r²SCAN+rVV10": {"barrier for hopping, in the easiest direction": "Routes of this height span the whole plane. On the corrected potential one of them has 5 moves, of 1.3, 0.4, 1.0, 1.3 and 1.9 Å, and advances by (3.6, 3.1) Å."}, "sites_and_saddles_in_r²SCAN+rVV10": {"lowest site": {"nearest_neighbours_A": "1 O at 2.59, 1 Al at 2.64", "height_over_the_clean_slab's_outermost_atom_A": 2.15, "most_displaced_atom_of_the_slab": "Al, by 0.24 Å", "adatom's_Bader_charge_e": 0.04, "adatom's_Hirshfeld_moment_muB": 0.0, "highest_filled_and_lowest_empty_level_at_the_sampled_k_points_from_the_vacuum_eV": {"r²SCAN+rVV10": [-5.74, -2.45], "HSE06+D3(BJ)": [-5.91, -2.15]}, "atoms_around_the_adatom_A": "Zn 0.00 0.00 0.00; O 1.16 0.59 -2.25; Al -1.13 -1.45 -1.90; O -1.40 0.19 -2.33; O 0.42 -2.03 -2.31; O -0.45 2.62 -2.28; Al 1.55 -0.93 -3.16; Al -0.24 1.14 -3.46; Al 2.47 1.67 -2.24; O 3.08 -1.34 -2.28; O -2.41 -2.50 -2.28"}, "saddle of the hop": {"energy_over_the_lowest_site_eV": 0.091, "nearest_neighbours_A": "1 O at 2.65, 1 O at 2.83, 1 O at 2.92, 1 Al at 3.35, 1 Al at 3.41, 1 Al at 3.55, 1 Al at 3.75", "height_over_the_clean_slab's_outermost_atom_A": 2.2, "most_displaced_atom_of_the_slab": "Al, by 0.06 Å", "adatom's_Bader_charge_e": 0.04, "adatom's_Hirshfeld_moment_muB": 0.0, "highest_filled_and_lowest_empty_level_at_the_sampled_k_points_from_the_vacuum_eV": {"r²SCAN+rVV10": [-5.38, -2.03], "HSE06+D3(BJ)": [-5.49, -1.8]}, "adatom's_rough_share_of_the_motion_along_the_path": 0.91, "atoms_around_the_adatom_A": "Zn 0.00 0.00 0.00; O -0.29 1.18 -2.36; O 1.34 -0.84 -2.35; O -1.22 -1.23 -2.35; Al -1.86 1.78 -2.14; Al 2.64 0.22 -2.15; Al -0.06 -0.30 -3.53; Al -0.96 -2.89 -2.19; O 2.36 1.88 -2.35; O -3.15 0.71 -2.34; Al 0.84 2.30 -3.22"}, "other site 1": {"energy_over_the_lowest_site_eV": 0.021, "nearest_neighbours_A": "1 Al at 2.69", "height_over_the_clean_slab's_outermost_atom_A": 2.77, "most_displaced_atom_of_the_slab": "Al, by 0.18 Å", "adatom's_Bader_charge_e": 0.04, "adatom's_Hirshfeld_moment_muB": 0.0, "highest_filled_and_lowest_empty_level_at_the_sampled_k_points_from_the_vacuum_eV": {"r²SCAN+rVV10": [-6.21, -2.32]}, "atoms_around_the_adatom_A": "Zn 0.00 0.00 0.00; Al -0.40 0.63 -2.59; O 1.16 0.04 -2.93; O -1.69 -0.43 -2.92; O 0.22 -2.38 -2.90; O -0.67 2.27 -2.91"}, "other site 2": {"energy_over_the_lowest_site_eV": 0.023, "nearest_neighbours_A": "1 Al at 2.69", "height_over_the_clean_slab's_outermost_atom_A": 2.78, "most_displaced_atom_of_the_slab": "Al, by 0.18 Å", "adatom's_Bader_charge_e": 0.04, "adatom's_Hirshfeld_moment_muB": 0.0, "highest_filled_and_lowest_empty_level_at_the_sampled_k_points_from_the_vacuum_eV": {"r²SCAN+rVV10": [-6.21, -2.31]}, "atoms_around_the_adatom_A": "Zn 0.00 0.00 0.00; Al 0.09 0.72 -2.59; O -1.20 -0.34 -2.93; O 1.65 0.13 -2.93; O -0.19 2.36 -2.92; O 0.71 -2.29 -2.90"}}, "in_the_other_searches": {"rev-vdW-DF2": {"lowest site": {"nearest_neighbours_A": "1 Al at 2.74", "size_of_the_adatom's_moment_muB": 0.0}, "saddle of the easiest hop": {"nearest_neighbours_A": "1 O at 2.96, 1 O at 3.18, 1 O at 3.29, 1 Al at 3.58, 1 Al at 3.64, 1 Al at 3.94", "size_of_the_adatom's_moment_muB": 0.0}}, "PBEsol": {"lowest site": {"nearest_neighbours_A": "1 Al at 2.67", "size_of_the_adatom's_moment_muB": 0.0}, "saddle of the easiest hop": {"nearest_neighbours_A": "1 O at 2.74, 1 O at 3.04, 1 O at 3.18, 1 Al at 3.40, 1 Al at 3.52, 1 Al at 3.75", "size_of_the_adatom's_moment_muB": 0.0}}}, "clean_surface": {"band_edges_on_a_Γ_centred_3x3_mesh_from_the_vacuum_eV": {"r²SCAN+rVV10": [-6.64, -1.28], "HSE06+D3(BJ)": [-7.36, -1.19]}, "the_same_at_the_k_points_of_the_adatom's_runs,_which_can_miss_the_edges": {"r²SCAN+rVV10": [-6.65, -1.28], "HSE06+D3(BJ)": [-7.36, -1.19]}}, "free_atom": {"moment_muB": {"r²SCAN+rVV10": 0.0, "rev-vdW-DF2": 0.0, "PBEsol": 0.0, "HSE06+D3(BJ)": 0.0}}, "run_times": ["r²SCAN+rVV10 relaxation of a clean slab (140 atoms): 122 s on 16 vCPUs (AMD EPYC).", "search for sites and paths on the learned potential PET-MAD-S v1.6.0 (141 atoms): 207 s on 16 vCPUs (AMD EPYC).", "r²SCAN+rVV10 single points that steer the search in the DFT code, 28 runs (141 atoms): 101 to 321 s each on 16 vCPUs (AMD EPYC, AMD EPYC 9755, Intel Xeon, Intel Xeon 6975P-C, Intel Xeon Platinum 8488C).", "search for sites and paths on the learned potential PET-MAD-S v1.6.0, corrected to the DFT points so far, 22 runs (141 atoms): 143 to 4,313 s each on 16 vCPUs (AMD EPYC, Intel Xeon).", "r²SCAN+rVV10 points that settle a minimum, and its search for lower states, in the DFT code, 3 runs (141 atoms): 330 to 916 s each on 16 vCPUs (AMD EPYC, Intel Xeon).", "r²SCAN+rVV10 points that settle a saddle, and its search for lower states, in the DFT code, 9 runs (141 atoms): 362 to 849 s each on 16 vCPUs (AMD EPYC, Intel Xeon).", "r²SCAN+rVV10 single point of a clean slab, with the search for lower states, in the DFT code (140 atoms): 86 s on 16 vCPUs (AMD EPYC).", "r²SCAN+rVV10 states of a free atom in the DFT code (1 atoms): 24 s on 8 vCPUs (AMD EPYC).", "r²SCAN+rVV10 single point of a clean slab, for its band edges, in the DFT code (140 atoms): 7 s on one H200.", "r²SCAN+rVV10 single points for the adatom's vibrations in the DFT code, 2 runs (141 atoms): 128 to 365 s each on 16 vCPUs (AMD EPYC, Intel Xeon).", "rev-vdW-DF2 relaxation of a clean slab, 2 runs (140 atoms): 38 to 156 s each on 16 vCPUs (AMD EPYC).", "rev-vdW-DF2 single point of a clean slab, with the search for lower states, in the DFT code (140 atoms): 111 s on 16 vCPUs (AMD EPYC).", "rev-vdW-DF2 states of a free atom in the DFT code (1 atoms): 20 s on 8 vCPUs (AMD EPYC).", "rev-vdW-DF2 points that settle a minimum, and its search for lower states, in the DFT code, 4 runs (141 atoms): 103 to 771 s each on 16 vCPUs (AMD EPYC, Intel Xeon).", "rev-vdW-DF2 points that settle a saddle, and its search for lower states, in the DFT code, 6 runs (141 atoms): 193 to 560 s each on 16 vCPUs (AMD EPYC, Intel Xeon).", "rev-vdW-DF2 single points that steer the search in the DFT code, 6 runs (141 atoms): 33 to 251 s each on 16 vCPUs (AMD EPYC, Intel Xeon).", "PBEsol relaxation of a clean slab, 2 runs (140 atoms): 20 to 128 s each on 16 vCPUs (AMD EPYC).", "PBEsol single point of a clean slab, with the search for lower states, in the DFT code (140 atoms): 84 s on 16 vCPUs (AMD EPYC).", "PBEsol states of a free atom in the DFT code (1 atoms): 13 s on 8 vCPUs (AMD EPYC).", "PBEsol points that settle a minimum, and its search for lower states, in the DFT code, 3 runs (141 atoms): 195 to 384 s each on 16 vCPUs (AMD EPYC, Intel Xeon).", "PBEsol points that settle a saddle, and its search for lower states, in the DFT code, 14 runs (141 atoms): 120 to 822 s each on 16 vCPUs (AMD EPYC, AMD EPYC 9755, Intel Xeon, Intel Xeon 6975P-C).", "PBEsol single points that steer the search in the DFT code, 8 runs (141 atoms): 54 to 130 s each on 16 vCPUs (AMD EPYC 9755, Intel Xeon).", "HSE06+D3(BJ) single point of a clean slab, with the search for lower states, in the DFT code (140 atoms): 36 s on one H200.", "HSE06+D3(BJ) states of a free atom in the DFT code (1 atoms): 50 s on 8 vCPUs (AMD EPYC).", "HSE06+D3(BJ) single point of a clean slab, for its band edges, in the DFT code (140 atoms): 9 s on one H200.", "HSE06+D3(BJ) single points, with the search for lower states, in the DFT code (141 atoms): 54 s on one H100."]}